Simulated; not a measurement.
{"formula": "Ca2Ge3O8", "space_group": "C2/m", "property": "band gap under pressure", "method": {"name": "r²SCAN, from cells of slightly less and more volume with the shape and atoms relaxed, at 0 K", "program": "dft", "known_error": "In our tests of r²SCAN on nine mostly stiff crystals without moments, the gap's dE/d ln V was on average 1.0 eV from the measured one and its dE/dP 7 meV per GPa, though a soft crystal's error per GPa can be many times that."}, "notes": ["The remaining notes are on the crystal's structure and ground state.", "The gap in r²SCAN is typically 20 to 30% too narrow, by our tests."], "structure": {"cell": {"a": 11.14, "b": 5.88, "c": 4.92, "beta": 110.15}, "sites": [["Ca", "4i", 0.2771, 0, 0.8355], ["Ge", "2a", 0, 0, 0], ["Ge", "4h", 0, 0.2641, 0.5], ["O", "4i", 0.0972, 0, 0.4031], ["O", "4i", 0.3949, 0, 0.5389], ["O", "8j", 0.0983, 0.2205, 0.8898]], "relaxed_in": "r²SCAN", "starting_structure": "a calculated one from the Open Quantum Materials Database"}, "values": {"gap_slope_with_pressure_meV_per_GPa": 49.5, "gap_slope_with_log_volume_eV": -7.26, "least_direct_gap_slope_with_log_volume_eV": -7.85, "hydrostatic_bulk_modulus_GPa": 147}, "ground_state": {"method": "r²SCAN", "program": "dft", "energy_above_hull_meV_per_atom": 18, "band_gap_eV": 3.89, "magnetic_order": "none"}, "notes_on_the_results": {"notes": ["With 2% less and more volume (steps of 0.02 in ln V), and the shape and atoms relaxed, the pressure changes by +3.07 and −2.80 GPa, which is a bulk modulus of 147 GPa. Each 1% of volume changes a by 0.45%, b by 0.33% and c by 0.23%, and the angles too.", "The r²SCAN gap changes by +147 meV when squeezed and by −143 meV when stretched, so dE/d ln V is −7.26 eV and dE/dP is 49.5 meV per GPa.", "The least direct gap changes by +159 meV when squeezed and by −155 meV when stretched, so its dE/d ln V is −7.85 eV and its dE/dP is 53.5 meV per GPa."]}, "run_times": {"this_property": ["r²SCAN relaxation in a fixed cell, 7 runs (13 atoms, 256 k-points): from 10 s (2 steps) to 29 s (5 steps) on 16 vCPUs (AMD EPYC), summing to 2.6 min.", "r²SCAN single point with band energies, 3 runs (13 atoms, 60 k-points, bands at 76 k-points): 12 to 14 s each on 4 vCPUs (AMD EPYC), summing to 38 s.", "Together these used 44 vCPU-minutes."]}}